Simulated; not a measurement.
{"formula": "CsAgCu2I4", "space_group": "I222", "property": "effective masses", "method": {"name": "r²SCAN+rVV10 without spin–orbit coupling or phonons, as the bare bands' conductivity masses, averaged over each edge's carriers at 300 K", "program": "The DFT code and BoltzTraP2 26.3.1", "known_error": "In our tests against HSE06 with spin–orbit coupling, r²SCAN's mean masses were 8% off for the electrons of 12 semiconductors and 13% off for the holes of nine, which were mostly too light."}, "notes": ["A carrier's mass is the harmonic mean over directions.", "The distance to the next band is the least at one k-point, among the states within 0.1 eV of the edge.", "Spin–orbit coupling on its heavy atoms can change the masses markedly.", "Coordinates of k are in the reciprocal axes of the conventional cell.", "The remaining notes are on the crystal's structure and ground state.", "r²SCAN binds monovalent Cu in halides too weakly against divalent Cu and the metal, by 0.3 to 0.5 eV for each Cu atom in our tests against measurement. So it makes the real CuCl, CuBr and CuI unstable, and halides with less Cu too stable.", "r²SCAN+rVV10 puts Cu's and Ag's filled d levels too high, so such a compound's gap is typically 1 to 2 eV too narrow, and can close."], "structure": {"cell": {"a": 7.305, "b": 8.994, "c": 9.102}, "sites": [["Cs", "2a", 0, 0, 0], ["Ag", "2c", 0, 0, 0.5], ["Cu", "4j", 0, 0.5, 0.1379], ["I", "8k", 0.2469, 0.1736, 0.3281]], "relaxed_in": "r²SCAN+rVV10", "starting_structure": "a calculated one from the Alexandria database"}, "values": {"electron_mass_mₑ": 0.42, "electron_masses_by_direction_mₑ": {"along a": 0.3, "along b": 0.5, "along c": 0.56}, "electron_density_of_states_mass_mₑ": 0.42, "effective_density_of_conduction_states_at_300_K_per_cm3": 6.9e+18, "conduction_bottom_at": "Γ", "distance_to_the_next_conduction_band_eV": 0.69, "hole_mass_mₑ": 2.1, "hole_masses_by_direction_mₑ": {"along b": 1.4, "along c": 2.2, "along a": 4.0}, "hole_density_of_states_mass_mₑ": 2.1, "effective_density_of_valence_states_at_300_K_per_cm3": 7.9e+19, "valence_top_at": "zone-boundary point k = (0, 0, 1)", "distance_to_the_next_valence_band_eV": 0.42}, "ground_state": {"method": "r²SCAN+rVV10", "program": "dft", "energy_above_hull_meV_per_atom": 75, "magnetic_order": "none"}, "run_times": {"this_property": ["r²SCAN+rVV10 single point with band energies, 2 runs (8 atoms, 32 k-points): 27 s (bands at 33 k-points) and 33 s (bands at 38 k-points) on 4 vCPUs (Intel Xeon).", "r²SCAN+rVV10 single point with band energies, 4 runs (8 atoms, 32 k-points): from 21 s (bands at 147 k-points) to 38 s (bands at 173 k-points) on 16 vCPUs, summing to 1.8 min.", "BoltzTraP2, band interpolation and Boltzmann transport (8 atoms, 2 bands, 351 irreducible k-points): 11 s on 4 vCPUs (AMD EPYC).", "Together these used 34 vCPU-minutes."]}}